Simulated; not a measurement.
{"formula": "SrGeSe2", "space_group": "Pmn2_1", "property": "refractive index and optical absorption", "method": {"name": "r²SCAN+rVV10 by independent particles, moved to HSE06's gap, without excitons, local fields, phonons or spin–orbit coupling", "program": "dft", "known_error": "In our tests on 54 crystals with direct gaps over 1.2 eV, it missed the refractive index measured below the gap by 3% on average, while Abbe numbers were about a quarter too high, and absorption near the edge was often only half the measured."}, "notes": ["The onsets share the error of HSE06's gap. In our tests on 150 semiconductors to which it gave 1 to 4 eV, HSE06 missed the measured gap by 0.3 eV on average, and was up to about 1 eV too narrow in ionic ones.", "Coordinates of k are in the reciprocal axes of the conventional cell.", "The remaining notes are on the crystal's structure and ground state.", "The gap in r²SCAN+rVV10 is typically 20 to 30% too narrow, by our tests."], "caution": "Some of these results are doubtful; see the notes after them.", "structure": {"cell": {"a": 4.151, "b": 11.959, "c": 4.4}, "sites": [["Sr", "2a", 0, 0.1334, 0], ["Ge", "2a", 0, 0.6182, -0.0122], ["Se", "2a", 0, 0.3912, 0.8638], ["Se", "2a", 0, 0.8696, 0.002]], "relaxed_in": "r²SCAN+rVV10", "starting_structure": "a calculated one from the Open Quantum Materials Database"}, "values": {"refractive_index_at_long_wavelengths": 3.04, "electronic_permittivity": 9.26, "refractive_index_at_589_nm": 3.39, "refractive_index_at_589_nm_by_polarisation": {"along a": 3.81, "along b": 3.33, "along c": 3.05}, "birefringence_at_long_wavelengths": 0.281, "birefringence_at_589_nm": 0.763, "abbe_number": null, "onset_of_direct_absorption_at_1_per_μm_eV": 1.62, "onset_above_band_gap_eV": 0.03, "onset_of_direct_absorption_at_10_per_μm_eV": 1.66, "direct_absorption_at_589_nm_per_μm": 12, "efficiency_of_an_ideal_solar_cell_0.5_μm_thick_by_direct_absorption_percent": 29.6}, "ground_state": {"method": "r²SCAN+rVV10", "program": "dft", "energy_above_hull_meV_per_atom": 114, "magnetic_order": "none"}, "notes_on_the_results": {"notes": ["Every transition is moved up by 0.30 eV, which makes the least direct gap 1.62 eV, as in HSE06. The band gap in HSE06 is 1.60 eV, and without phonons nothing is absorbed between the two.", "The transition across r²SCAN+rVV10's least direct gap, at a point near k = (0.03, 0.5, 0.42), is allowed: its Kane energy 2|p|²/m is 2.20 eV, as a mean over polarisations (2.3 along a, 0.00 along b and 4.3 along c).", "Some polarisation reaches 1 per μm at 1.62 eV, and at 1.86 eV all of them do, a spread of 0.24 eV. By axis, it is first reached at 1.62 eV along a, 1.86 eV along b and 1.62 eV along c.", "Up to 9 eV, the mean ε₂, smoothed by 0.1 eV, has peaks of 10 at 3.0 eV and 15 at 4.1 eV.", "Light of 589 nm lies above the direct gap, so the index there is the real part of a complex one, which we haven't tested and which can change fast with the wavelength. The mean index rises by 0.0911 from 656 to 486 nm, for an Abbe number of 26.3, which doesn't count, since the crystal absorbs at or near those wavelengths.", "Sunlight (AM1.5G) offers 25.6 mA/cm² above the band gap of 1.60 eV, of which a film 500 nm thick on a mirror, with no reflection at its front, absorbs 24.8. With only the radiative loss of a perfect absorber with that gap, a film's efficiency would be 29.6%.", "Spin–orbit coupling, which is left out, narrows the band gap by 0.06 eV, and may move the onsets by as much.", "The remaining notes are on the crystal's structure and ground state.", "Another structure of this formula, one from OQMD in space group Pmc2_1, lies 72 meV per atom below the crystal."]}, "run_times": {"this_property": ["HSE06 single point with band energies (8 atoms, 72 k-points, bands at 7 k-points): 27 s on 16 vCPUs (AMD EPYC).", "r²SCAN+rVV10 single point with independent-particle optics (8 atoms, 80 k-points, 40-point k-mesh for the optics, 106 bands, k·p interpolation between the k-points): 43 s on 4 vCPUs (AMD EPYC).", "r²SCAN+rVV10 single point with independent-particle optics (8 atoms, 80 k-points, 1 k-point for the optics, 23 empty bands): 28 s on 4 vCPUs (AMD EPYC).", "Together these used 12 vCPU-minutes."]}}